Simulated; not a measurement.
{"formula": "Sc2ReSi2", "space_group": "P4/mbm", "property": "relaxed structure and formation energy", "method": {"name": "r²SCAN", "program": "our DFT code", "known_error": "On alloys and other crystals with few anions or none in our tests, it missed measured formation enthalpies by 0.05 eV per atom and volumes by 1.5% on average. Its competing phases and elements may have used any of our builds. Put on one zero, their energies agreed within 0.13 meV per atom in nine of ten, but about one magnetic run in fifty ended in another state."}, "notes": ["A learned potential took the relaxation's first steps, and DFT finished it. No distortion of lower symmetry was looked for, except any that an order of spins or orbitals brings, so the crystal may be unstable against one.", "The values with spin–orbit coupling rest on a further run, with no atom moved. All the others leave it out. In our tests on six compounds, our DFT code and VASP differed by 0.01 eV per atom on average in the coupling's effect on the formation energy.", "The hull is built from a list of measured and predicted phases of these elements, in the same method. Most of those were relaxed by a learned potential and then loosely by DFT, which in a few left the potential's cell as it was.", "In our tests the cohesive energies of 22 transition metals missed by 0.4 eV per atom on average, and a compound carries its elements' errors in proportion.", "The states at the Fermi level are averaged over about 0.1 eV.", "The formation energy is relative to hcp Sc (ferromagnetic in r²SCAN, unlike the real metal; the moments lower that metal by about 40 meV per Sc atom), hcp Re and diamond Si.", "Our list of phases has no other structure of this formula, so none was compared."], "values": {"formation_energy_eV_per_atom": -0.759, "energy_above_hull_meV_per_atom": 6, "cohesive_energy_eV_per_atom": 5.75, "band_gap_eV": 0.0, "states_at_fermi_level_per_eV_per_atom": 0.39, "unenhanced_sommerfeld_coefficient_mJ_per_K2_per_mol_of_atoms": 0.91, "density_g_per_cm3": 6.68, "volume_Å3_per_atom": 16.53, "magnetic_order": "none", "formation_energy_with_spin_orbit_eV_per_atom": -0.748, "band_gap_with_spin_orbit_eV": 0.0, "states_at_fermi_level_with_spin_orbit_per_eV_per_atom": 0.41, "dimensions_of_bonding": 3, "is_polar": false, "nearest_neighbours_Å": {"Si–Si": 2.39, "Re–Si": 2.56, "Sc–Si": 2.64}, "neighbours": {"Sc": "6 Si (2 at 2.64 and 4 at 2.80 Å), 4 Re at 3.09 Å and 5 Sc (1 at 3.25 and 4 at 3.40 Å)", "Re": "4 Si at 2.56 Å and 8 Sc at 3.09 Å [cuboctahedron]", "Si": "1 Si at 2.39 Å, 2 Re at 2.56 Å and 6 Sc (2 at 2.64 and 4 at 2.80 Å)"}, "shortest_distances_of_other_pairs_Å": {"Re–Re": 3.88}, "lowest_mixture_of_other_formulas": [{"formula": "ScReSi", "space_group": "Pnma", "share_of_atoms": 0.6, "formation_energy_eV_per_atom": -0.695, "structure_is_from": "Alexandria"}, {"formula": "ScSi", "space_group": "Cmcm", "share_of_atoms": 0.4, "formation_energy_eV_per_atom": -0.87, "structure_is_from": "the Materials Project"}], "energy_above_that_mixture_meV_per_atom": 6}, "structure": {"cell": {"a": 6.529, "c": 3.878}, "sites": [["Sc", "4g", 0.176, 0.676, 0], ["Re", "2b", 0, 0, 0.5], ["Si", "4h", 0.3704, 0.8704, 0.5]], "relaxed_in": "r²SCAN", "before_relaxation": {"source": "a calculated one from the Alexandria database", "space_group": "P4/mbm", "cell": {"a": 6.545, "c": 3.877}, "sites": [["Sc", "4g", 0.1756, 0.6756, 0], ["Re", "2b", 0, 0, 0.5], ["Si", "4h", 0.3704, 0.8704, 0.5]]}}, "notes_on_the_results": {"notes": ["The relaxed crystal is itself among the listed phases, one from Alexandria.", "No lower state came from starting with parallel or opposed spins."]}, "run_times": {"relaxation_and_ground_state": ["The learned potential PET-MAD, first guess at the structure, which DFT may not use (10 atoms): 13 s on 4 vCPUs (Intel Xeon).", "Our DFT code, r²SCAN single point, 8 runs: from 6 s (10 atoms, 54 k-points, spin-polarised) to 66 s (20 atoms, 96 k-points, spin-polarised, light settings) on 4 vCPUs, summing to 3.2 min.", "Our DFT code, r²SCAN single point, 3 runs: from 5 s (10 atoms, 192 k-points, spin-polarised, light settings) to 13 s (20 atoms, 96 k-points, spin-polarised, light settings) on 16 vCPUs (AMD EPYC), summing to 24 s.", "Our DFT code, r²SCAN relaxation (10 atoms, 224 k-points, 6 steps): 15 s on 4 vCPUs (Intel Xeon 6975P-C).", "Our DFT code, r²SCAN single point with band energies (10 atoms, 252 k-points, bands at 148 k-points): 16 s on 4 vCPUs (Intel Xeon 6975P-C).", "Our DFT code, r²SCAN single point with density of states (10 atoms, 128 k-points, 1,024-point k-mesh for the density of states): 25 s on 4 vCPUs (Intel Xeon Platinum 8259CL).", "Our DFT code, r²SCAN+SOC single point with density of states (10 atoms, 128 k-points, 1,024-point k-mesh for the density of states): 16 s on 16 vCPUs (AMD EPYC).", "Together these used 28 vCPU-minutes."]}}